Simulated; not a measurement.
{"formula": "Rb6AuBr5", "space_group": "C2/m", "property": "effective masses", "method": {"name": "r²SCAN+rVV10 without spin–orbit coupling or phonons, as the bare bands' conductivity masses, averaged over each edge's carriers at 300 K", "program": "The DFT code and BoltzTraP2 26.3.1", "known_error": "We have no test on bands as narrow as its holes', whose masses depend strongly on the functional, and whose real carriers often hop as small polarons, while in our tests the electrons' masses of 12 semiconductors were 8% off HSE06's."}, "notes": ["A carrier's mass is the harmonic mean over directions.", "The distance to the next band is the least at one k-point, among the states within 0.1 eV of the edge.", "Spin–orbit coupling on its heavy atoms can change the masses markedly.", "Coordinates of k are in the reciprocal axes of the conventional cell.", "The remaining notes are on the crystal's structure and ground state.", "In our tests on compounds of Rh, Ir, Pd, Pt or Au with oxygen or a halogen, the gap in r²SCAN+rVV10 was typically 30 to 50% narrower than HSE06's, which may itself be too wide.", "With spin–orbit coupling a gap in r²SCAN+rVV10 is usually too narrow, so it needn't be nearer the real one than the gap without."], "structure": {"cell": {"a": 8.389, "b": 14.529, "c": 8.388, "beta": 109.47}, "sites": [["Rb", "4i", 0.2512, 0, 0.7492], ["Rb", "8j", 0.249, 0.3326, 0.7493], ["Au", "2a", 0, 0, 0], ["Br", "2d", 0, 0.5, 0.5], ["Br", "4g", 0, 0.3333, 0], ["Br", "4h", 0, 0.1662, 0.5]], "relaxed_in": "r²SCAN+rVV10", "starting_structure": "a calculated one from the Alexandria database"}, "values": {"electron_mass_mₑ": 1.5, "electron_masses_by_direction_mₑ": {"at 12° from [101]": 1.3, "along b": 1.6, "at 12° from [10−1]": 1.7}, "electron_density_of_states_mass_mₑ": 1.7, "effective_density_of_conduction_states_at_300_K_per_cm3": 5.5e+19, "conduction_bottom_at": "zone-boundary point k = (0, 0, 0.5)", "distance_to_the_next_conduction_band_eV": 0.27, "hole_mass_mₑ": 13, "hole_masses_by_direction_mₑ": {"at 7° from the normal to the ab plane": 9.9, "at 7° from a": 15, "along b": 16}, "hole_density_of_states_mass_mₑ": 13, "effective_density_of_valence_states_at_300_K_per_cm3": 1.2e+21, "valence_top_at": "near k = (0.57, 0, 0.15)", "distance_to_the_next_valence_band_eV": 0.71}, "ground_state": {"method": "r²SCAN+rVV10", "program": "dft", "energy_above_hull_meV_per_atom": 23, "magnetic_order": "none"}, "notes_on_the_results": {"notes": ["The valence band comes within 0.02 eV of its top at the zone-boundary point k = (0, 0, 0.5) too."]}, "run_times": {"this_property": ["r²SCAN+rVV10 single point with band energies, 5 runs (12 atoms, 3×3×3 k-mesh): from 4 s (bands at 39 k-points) to 42 s (bands at 320 k-points) on 16 vCPUs, summing to 2.1 min.", "r²SCAN+rVV10 single point with band energies (12 atoms, 3×3×3 k-mesh, bands at 1 k-point): 9 s on 4 vCPUs (Intel Xeon).", "BoltzTraP2, band interpolation and Boltzmann transport (12 atoms, 4 bands, 541 irreducible k-points): 4 s on 4 vCPUs (Intel Xeon).", "Together these used 34 vCPU-minutes."]}}